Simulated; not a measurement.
{"material": "amorphous In₆₀Sn₂₄Si₁₆ oxide", "nominal_atomic_percent": {"In": 22.22, "O": 62.96, "Si": 5.93, "Sn": 8.89}, "how_its_cells_were_made": "The learned potential PET-MAD-S 1.6 cooled 6 melts of about 99 atoms (starting temperature 3400 to 4200 K) at 76 to 250 K/ps, with its pressure corrected to DFT's, to 45% of their starting temperature, and then to 300 K in a few ps. VASP, in r²SCAN+rVV10 without spin, then relaxed each glass's atoms and volume at 0 K. Springs kept the hot anions from pairing. So fast a quench leaves more disorder than a real glass has, and the composition may really crystallise or unmix.", "cell": "Number 1 of 6. One cell's values scatter about the glass's.", "atoms_in_the_cell": {"In": 22, "O": 63, "Si": 6, "Sn": 9}, "structure": {"method": "A learned potential's quench, last relaxed in r²SCAN+rVV10 by our DFT code.", "cubic_cell_side_angstrom": 10.925, "positions_angstrom": {"In": [[0.99, 10.52, 3.42], [1.61, 3.03, 1.35], [1.4, 5.82, 3.97], [6.55, 8.21, 2.7], [8.69, 10.65, 4.32], [4.81, 8.02, 7.95], [9.32, 7.58, 4.01], [8.75, 8.64, 7.59], [8.22, 5.18, 6.59], [8.97, 4.01, 9.89], [9.35, 9.36, 0.62], [3.64, 10.81, 9.47], [0.47, 6.39, 0.9], [6.16, 5.67, 9.8], [4.49, 2.57, 8.06], [9.23, 1.01, 8.64], [2.66, 8.89, 5.86], [4.09, 0.15, 4.07], [1.28, 8.41, 9.32], [3.04, 8.61, 1.56], [4.03, 5.61, 1.92], [8.78, 4.89, 2.31]], "O": [[9.18, 2.8, 3.02], [4.89, 1.91, 9.95], [2.64, 7.41, 10.63], [3.01, 3.84, 2.6], [10.79, 8.36, 7.8], [1.67, 1.7, 10.62], [7.94, 5.45, 8.64], [0.71, 3.77, 3.88], [5.89, 1.37, 1.47], [10.71, 7.99, 10.78], [8.57, 2.2, 0.58], [5.35, 3.85, 6.69], [1.65, 10.34, 9.91], [2.95, 1.18, 8.03], [5.97, 7.74, 9.87], [1.21, 7.29, 5.44], [5.97, 1.37, 7.14], [6.51, 5.82, 5.54], [9.21, 7.08, 6.22], [8.19, 9.25, 9.6], [6.6, 3.63, 3.86], [2.22, 6.69, 2.28], [10.18, 0.09, 10.46], [2.3, 1.27, 3.34], [2.79, 9.37, 3.6], [2.75, 3.79, 8.59], [5.61, 10.11, 8.95], [4.52, 5.92, 8.29], [4.39, 2.09, 4.84], [10.44, 4.66, 6.61], [1.47, 2.33, 6.17], [4.12, 7.41, 6.03], [6.89, 0.6, 4.83], [7.05, 4.28, 0.16], [4.42, 5.08, 10.87], [4.52, 10.1, 5.86], [2.67, 4.75, 5.45], [10.45, 2.85, 9.01], [6.68, 8.54, 7.15], [7.03, 6.0, 2.78], [5.46, 10.13, 2.8], [9.81, 4.96, 0.58], [1.11, 10.13, 1.38], [7.61, 8.78, 4.43], [1.42, 6.32, 8.48], [4.03, 10.37, 0.62], [8.48, 8.08, 1.92], [1.47, 10.61, 5.59], [3.01, 9.03, 8.07], [8.93, 5.09, 4.42], [1.58, 4.74, 0.15], [10.34, 9.42, 4.13], [8.26, 3.05, 6.11], [4.84, 7.56, 1.8], [6.62, 9.91, 0.49], [4.74, 5.49, 3.92], [10.31, 1.26, 5.08], [0.09, 1.58, 1.54], [10.56, 6.33, 2.86], [8.96, 0.16, 2.26], [8.43, 10.66, 7.06], [0.18, 0.75, 7.69], [7.71, 2.34, 9.12]], "Si": [[6.6, 9.23, 9.92], [0.8, 0.28, 0.13], [5.46, 10.76, 1.32], [6.34, 5.21, 4.02], [9.39, 1.67, 1.85], [0.63, 0.92, 6.14]], "Sn": [[6.61, 2.34, 10.83], [9.93, 3.37, 4.92], [6.37, 2.47, 5.47], [1.38, 2.33, 8.58], [6.37, 10.45, 6.57], [4.42, 5.51, 6.08], [2.59, 2.96, 4.46], [0.18, 6.53, 6.95], [2.85, 5.52, 9.67]]}}, "density": {"method": "The volume that VASP's r²SCAN+rVV10 gave after the learned potential's quench.", "known_error": "It was 4% from the measured density (root mean square) in 45 oxide glasses and dense films.", "g_per_cm3": 6.07}, "thermal_conductivity": {"method": "Calculated by the harmonic theory of Allen and Feldman, in r²SCAN+rVV10 without spin, by our plane-wave PAW DFT code. That relaxed the cell's atoms again at its volume, to 0.003 eV/Å, and found its force constants by perturbation theory, at 500 eV and Γ. They were interpolated to 4×4×4 wavevectors, with the long-ranged forces of the Born charges. A mode's diffusivity sums its couplings to the others by the heat flux, and we gave that sum's delta function a Gaussian's standard deviation of 1.1 meV, which is four spacings of the lower half of the modes. The modes have Bose–Einstein statistics, and the structure is frozen at every temperature. Anharmonicity, the long free paths of sound waves, any electrons' heat and a film's interfaces are left out.", "known_error": "It usually reads low, and it failed its check on films. For about 55 bulk oxide glasses at room temperature, it gave a median 0.8 of the measured value, and 0.65 to 1.1 for eight in ten. About a quarter of those were measured as diffusivities, which we multiplied by our own heat capacities. For 19 oxide and nitride films the median was 0.8 too, but that range was 0.5 to 1.6, and it predicted the changes between one laboratory's films no better than assuming none. In–Zn and In–Ga–Zn oxides read 0.45 to 0.75, and no oxide of Hf or Zr could be checked. Other temperatures are nearly unchecked, and the cold values can be much lower still, as Si₃N₄'s was at 100 K.", "at_300_k_w_per_m_k": 0.683, "along_x_y_and_z_at_300_k_w_per_m_k": [0.74, 0.697, 0.613], "by_temperature_w_per_m_k": {"100 K": 0.388, "150 K": 0.508, "200 K": 0.589, "250 K": 0.645, "300 K": 0.683, "400 K": 0.731, "500 K": 0.757, "600 K": 0.772}}, "dielectric_response": {"method": "Perturbation theory in r²SCAN+rVV10 by our DFT code, on a shifted 2×2×2 mesh, with the ions' part from the harmonic modes at Γ. One soft mode can dominate that part in a cell.", "known_error": "These weren't themselves checked against measurements. In 356 oxide cells both constants were a median 2% above those of a method in VASP, whose static constant erred by about 25% against measured oxides. That one was 1.6 to 1.8 times too high for five of nine films with much La or Zr, and only 0.4 to 0.6 of the four highest measured constants, those of Nb₂O₅, SrTa₂O₆, LaLuO₃ and a bismuth borate.", "electronic_dielectric_constant": 3.98, "static_dielectric_constant": 12.9, "mean_born_charges_e": {"In": 3.26, "O": -2.02, "Si": 3.28, "Sn": 4.0}}, "notes_on_the_results": {"remarks": ["1 of the 6 melts showed Bragg peaks at first, and ended amorphous only when cooled again, faster."]}, "run_times": ["r²SCAN+rVV10 relaxation, perturbation theory with a field and Allen–Feldman sums in our DFT code (100 atoms): 590 s on 16 vCPUs (AMD EPYC)."]}